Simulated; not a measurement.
{"formula": "SrNb2V2O11", "space_group": "Cm", "property": "point defect", "of": {"defect": "O vacancy", "site": ["O", "4b", 0.4743, 0.2592, 0.7445]}, "method": {"name": "r²SCAN supercell at one k-point, searched from several starting structures in PBEsol, relaxed in VASP, given its energies by single points in our DFT code, corrected for its size, and set against HSE06's band edges", "program": "VASP 6.6.1 for the supercells' structures, with our DFT code for their energies, our DFT code for the band edges and the permittivity, and pydefect 0.10.1 for the correction", "known_error": "Seven anion vacancies' levels were 0.6 eV from measured ones on average; formation energies were 0.5 eV off for Schottky and Frenkel pairs, nearly all in halides, and a like calculation of neutral oxygen vacancies was 0.8 eV off. All those tests but the oxygen vacancies' had VASP's energies for the supercells, and not our DFT code's. The cells weren't relaxed again in our DFT code, which would usually change the energies only slightly. A capture's relaxation and emission peak are more sensitive to that."}, "notes": ["The remaining notes are on the crystal's structure and ground state.", "In our tests on thirteen oxides of pentavalent V, the gap in r²SCAN was from 13% narrower than the measured one to 30% wider, and more often wider."], "caution": "Some of these results are doubtful; see the notes after them.", "structure": {"cell": {"a": 9.526, "b": 5.552, "c": 9.504, "beta": 109.22}, "sites": [["Sr", "2a", 0, 0, 0], ["Nb", "2a", 0.0863, 0, 0.3896], ["Nb", "2a", 0.8271, 0, 0.6116], ["V", "2a", 0.3659, 0, 0.185], ["V", "2a", 0.5735, 0, 0.8157], ["O", "2a", 0.2326, 0, 0.2714], ["O", "2a", 0.2718, 0, 1.0063], ["O", "2a", 0.5986, 0, -0.0057], ["O", "2a", 0.7466, 0, 0.7896], ["O", "2a", 0.9269, 0, 0.4687], ["O", "4b", 0.192, 0.2505, 0.5164], ["O", "4b", 0.4745, 0.2593, 0.2262], ["O", "4b", 0.4743, 0.2592, 0.7445]], "relaxed_in": "r²SCAN", "starting_structure": "a calculated one from the Open Quantum Materials Database"}, "values": {"host_band_gap_eV": 3.7, "stable_charges": [2, 1, 0], "further_charges_may_be_stable": true, "transition_levels": [{"charges": "+2/+1", "above_valence_band_eV": 3.27, "below_conduction_band_eV": 0.42, "kind": "electron localised at the defect"}, {"charges": "+1/0", "above_valence_band_eV": null, "below_conduction_band_eV": null}], "formation_energy_with_fermi_level_at_valence_band_top_eV": {"+2": -4.79, "+1": -1.52, "0": null}, "formation_energy_with_fermi_level_in_mid_gap_eV": -1.1, "growth_for_these_energies": {"favours_the_defect": "most", "chemical_potentials_from_elements_at_0_K_eV": {"O": -1.94}, "in_equilibrium_with": ["solid SrNb₂O₆ from the Materials Project", "solid NbVO₅ from the Materials Project", "solid SrV₄O₁₀ from the Materials Project"]}, "opposite_growth": {"chemical_potentials_from_elements_at_0_K_eV": {"O": -1.1}, "in_equilibrium_with": ["O₂ gas at 1000 K and 1 bar"], "adds_to_formation_energy_eV": 0.84}, "unpaired_electrons": {"+2": 0, "+1": 1}, "capture_of_a_carrier": {"charge_before": 1, "captures": "hole", "zero_phonon_line_eV": 3.27, "relaxation_energy_eV": 1.2, "mean_phonon_energy_meV": 80, "huang_rhys_factor": 15.1, "classical_barrier_to_nonradiative_capture_eV": 0.89, "emission_peak_if_radiative_eV": 2.07, "emission_width_at_300_K_eV": 0.76}}, "ground_state": {"method": "r²SCAN", "program": "our DFT code", "energy_above_hull_meV_per_atom": 0, "magnetic_order": "none"}, "notes_on_the_results": {"notes": ["By its imaginary polar vibration the perfect crystal would distort at 0 K, and these numbers are for the undistorted form.", "Charges from +2 to 0 were calculated, in a supercell of 48 atoms whose images lie 9.5 Å apart. There, at one mean-value k-point, away from Γ, VASP relaxed ten defect structures with PBEsol, and then, with r²SCAN, the best at each charge that the defect held. A relaxation stops, often at its first step in the second functional, once it is predicted to gain under 4 meV more in the first or 8 meV in the second, and that gain is counted. One that runs out of steps may have up to 50 meV left. The size correction (after Kumagai and Oba) uses a static permittivity taken as 14 to 152 by axis. In our DFT code's perturbation theory with r²SCAN a polar vibration is imaginary, at 41i cm⁻¹, so the crystal has no static permittivity of its own, and that vibration is taken as real and very soft. Of three sites it is on the one that is lowest at a charge of +2, by 0.23 and 1.91 eV in PBEsol. Its other charges were started only there, and on another site its levels may differ. Of the eight sites that O has, only three were calculated.", "Aligned by the mean electrostatic potential, HSE06's valence-band top lies 0.66 eV below r²SCAN's, and its conduction-band bottom 0.36 eV above r²SCAN's, whose gap is 2.67 eV with the supercell's settings. Unless it is said below, a deep level stays put while those edges move, so its depth changes by that edge's shift.", "The formation energies and levels are from single points in our DFT code with r²SCAN, at the same k-point, on the structures that VASP relaxed: the perfect cell's and the defect's at charges of +2, +1 and 0, and also as the trapped electron distorts it. The elements' energies are our DFT code's too, as the chemical potentials are. The structures, the spins, the orbitals that decide which states count, the band masses and the relaxation that follows a capture are VASP's. So are r²SCAN's own gap and band edges above.", "At the level (+2/+1) the electron is localised on a single V (one with 4 O neighbours). Its energy is taken from the orbital that it fills, in the distorted cell with that orbital empty, since r²SCAN would spread it out, and moves with the conduction-band bottom from r²SCAN to HSE06. The level (+1/0) isn't given: a further electron may well be held like the one before it, but this method can't show how deeply. It isn't known whether the defect can turn negative.", "At a charge of +2, one O atom nearby moves 2.7 Å, into the empty site (so that the vacancy is then on that atom's site), and then has 1 V at 1.69 Å. At a charge of +1 the defect has the localised electron. 75% of its orbital is on one V. The V's 4 bonds to O, of 1.67 to 1.85 Å, lengthen by between 0.03 and 0.09 Å.", "At a charge of +1 the defect can capture a hole from the valence-band top, which frees 3.27 eV. The atoms then move, by 2.1 amu^½ Å in mass-weighted distance, and give 1.20 eV to phonons, so the emission peaks at 2.07 eV. Of that relaxation, 0.56 eV is the correction for the cell's size, mostly for the ions' polarisation beyond it. The motion and its forces are only those within the cell. By the forces that set off that motion, the phonons' mean energy is 80 meV, and so the Huang–Rhys factor is 15. That makes the band 0.73 eV wide at half its height in the cold, and 0.76 eV at 300 K. The two states' parabolas cross 0.89 eV up, which is the classical barrier to capture without light. Any error in HSE06's gap passes into these energies. Stiff modes rule the phonons' mean energy, so the Huang–Rhys factor is a lower bound. In our tests in GaN, this method's emission peaks were 0.15 to 0.9 eV too low.", "At a charge of +2 at least one starting structure didn't settle, or rearranged the whole cell, and is left out.", "These further numbers aren't settled. A state at a charge of 0 isn't counted, since this method can't put a further, loosely held electron on the same footing as the trapped first one. If it is counted, then by r²SCAN's own states, at +2, +1 and 0, without the trapped one, (+1/0) lies 0.33 eV inside the conduction band. A carrier in a wide orbital is counted from its band edge there, and moves with it from r²SCAN to HSE06. The energy of so spread an electron depends on the cell. At its one k-point, the perfect crystal's lowest empty level lies 0.09 eV above the conduction-band bottom.", "Whether the perfect crystal traps an electron as deeply isn't known.", "These numbers aren't settled, and are only for information. With the Fermi level at the valence-band top, the formation energy came out at 2.17 eV or less at a charge of 0. A bound isn't a run's energy, but that of the next charge with a weakly bound carrier added.", "O₂ is taken as no richer than at 1000 K and 1 bar, and all else is at 0 K. With the Fermi level less than 2.40 eV above the valence-band top its energy is below zero, so it would form until it had pushed the Fermi level back.", "At a charge of +2 the vacancy has moved from the site that is named to a neighbouring one, which may be of another kind. Only the nearest neighbours are listed, so longer bonds may be left out. In such a compound of Nb and V, HSE06's gap may be too wide as well as too narrow, and the levels' depths err with it. The edges' error also passes into the formation energies of charged states, and of those with a shallow or localised carrier."]}, "run_times": {"this_property": ["Our DFT code, r²SCAN single point, 6 runs: from 12 s (16 atoms, 32 k-points) to 32 s (47 atoms, 1 k-point, spin-polarised, charged cell) on 4 vCPUs, summing to 1.9 min.", "Our DFT code, HSE06 single point (16 atoms, 32 k-points): 45 s on 16 vCPUs (AMD EPYC).", "Our DFT code, r²SCAN single point with band energies, 2 runs (16 atoms, 81 k-points): 20 s (bands at 4 k-points) and 23 s (bands at 13 k-points) on 4 vCPUs.", "Our DFT code, r²SCAN DFPT Γ-point phonons, permittivity and Born charges with their ground state (16 atoms, 64 k-points, further k-points of its own for the field's response): 40 s on 16 vCPUs (AMD EPYC).", "pydefect, finite-size charge corrections, 12 runs: 2 to 5 s each on 4 vCPUs, summing to 32 s.", "Its runs, timed or not, include those on the perfect crystal, and any on an element, but not those behind its hull of competing phases."]}}